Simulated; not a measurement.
{"formula": "Sr2MgIrO6", "space_group": "I4/m", "property": "magnetocrystalline anisotropy and orbital moments", "method": {"name": "r²SCAN with spin–orbit coupling, in the projected form, by second variation", "program": "dft", "known_error": "Our tests hardly cover such a crystal, and so don't give its error. r²SCAN has no unique form for spins that can tilt. On 60 random magnets with small cells, in the DFT code but with older PAW data and coarser k-meshes, the spin–orbit part in its multicollinear form, which we trust less, differed from the projected form's by a median of 21%, and had the other sign for 6. In the projected form, second variation came within 10% of self-consistent runs for 56 of the 58 of those that had both."}, "notes": ["These values belong to the calculated collinear order, which may well not be the real one, and another order would have others.", "With so heavy an element, second variation can be a third off a self-consistent result.", "With 4d and 5d ions we have set three insulators against measurements, whose sizes are uncertain by a factor of two or three. For SrRu₂O₆ and NaOsO₃ r²SCAN gave the measured easy axis, but a smaller size, by up to about five times, or fifteen with canting left out. For (NH₄)₂ReF₆, with rubidium standing in for its ammonium, it gave about twice the size that a powder's susceptibility suggests, and the other sign.", "The anisotropy is for 0 K, and includes the dipolar energy. We haven't tested the orbital moments against measurements.", "An element's sites are numbered as they come in the structure.", "The remaining notes are on the crystal's structure and ground state.", "The magnetic orders were compared without spin–orbit coupling, which is strong on Ir, and can change which is lowest.", "r²SCAN can choose the wrong magnetic order, or give one to a crystal that really has none."], "caution": "The crystal's structure or ground state is in some doubt; see the notes after the results.", "structure": {"cell": {"a": 5.554, "c": 7.935}, "sites": [["Sr", "4d", 0, 0.5, 0.25], ["Mg", "2a", 0, 0, 0], ["Ir", "2b", 0, 0, 0.5], ["O", "4e", 0, 0, 0.2575], ["O", "8h", 0.2241, 0.2913, 0]], "relaxed_in": "r²SCAN", "starting_structure": "a calculated one from the Open Quantum Materials Database"}, "values": {"anisotropy_constant_MJ_per_m3": 3.7, "anisotropy_energy_meV_per_magnetic_atom": 2.8, "easy_axis": "[0.02 0.03 1]", "direction_is_clear_of_the_known_error": null, "orbital_moments_μB": {"spins along [0.02 0.03 1]": {"Ir": -0.027, "O2": 0.024, "O1": -0.015}, "spins along [1 −0.90 0.01]": {"Ir": -0.03, "O2": 0.004, "O1": 0.026}}}, "ground_state": {"method": "r²SCAN", "program": "dft", "energy_above_hull_meV_per_atom": 0, "magnetic_order": "antiferromagnetic", "kind_of_order_is_decided_in_this_method": null}, "notes_on_the_results": {"notes": ["In the calculated order, spins are parallel out to 5.55 Å, and opposed in all of the Ir–Ir pairs at 5.58 Å and in none at 7.85 Å. The real crystal's pattern can be another.", "These values may be far off, even in sign, since it is an insulator whose Ir has a d orbital of the minority spin that is 53% full.", "Spin–orbit coupling is added to the collinear state by second variation. In r²SCAN the spin moments within atomic spheres are Ir ±1.12, O2 ±0.17, O1 ±0.15 μB. Without spin–orbit coupling, and on a rough k-mesh, the gap is about 0.4 eV.", "The easiest direction comes out as [0.02 0.03 1]. Spins along [1 −0.90 0.01] cost 2.83 meV per magnetic atom more, and along [0.90 1 −0.03], the hardest, 2.87. The barrier between the first two is K = 3.70 MJ/m³.", "In meV per magnetic atom, the energy along [1 −0.90 0.01] less that along [0.02 0.03 1] is made of +2.84 from spin–orbit coupling in second variation and −0.01 from the dipolar fields between the atoms (without a sample's shape). Half the change in each element's spin–orbit energy is Sr −0.07, Mg +0.00, Ir +2.10, O +0.03. That splits what two elements cause together equally between them, and would add up to the first part if second order were exact.", "Orbital moments are means over a site's atoms, projected on orthogonalised (Löwdin) atomic orbitals, in second variation, and positive where parallel to the atom's spin.", "The dipolar part is summed over the spin density of the run without spin–orbit coupling. It leaves out each atom's field on itself, taking an atom to be all the points that lie nearest to it.", "In its projected form, r²SCAN sees the spin density only along the direction that is being tested, so a tilt of the spins away from that direction has no exchange field.", "The finest k-mesh has 512 points, with a smearing of 0.05 eV. The directions are compared by their free energies at that smearing. The PAW data and the cutoff, of 627 eV, are the defaults of the DFT code.", "The remaining notes are on the crystal's structure and ground state.", "The crystal's relaxation began in space group R-3 with 10 atoms in the primitive cell, and didn't keep that symmetry, though it ended within 0.03 Å of some that it had lacked.", "The magnetic order is undecided, since the states that were compared may fill their orbitals differently.", "Without a U, the gap in r²SCAN of a compound with moments on an open d shell can be several times too narrow.", "Whether the kind of magnetic order is decided isn't given."]}, "run_times": {"this_property": ["r²SCAN single point (20 atoms, 64 k-points, spin-polarised): 48 s on 4 vCPUs (Intel Xeon).", "NumPy and SciPy, dipolar sum over the spin density: 13 s on 4 vCPUs (Intel Xeon).", "r²SCAN single point with force-theorem magnetic anisotropy, continued from the converged state, 2 runs (20 atoms, 64 k-points, spin-polarised): 3.9 min and 14 min (512-point k-mesh for the non-self-consistent bands) on 4 vCPUs (Intel Xeon).", "Together these used 74 vCPU-minutes."]}}